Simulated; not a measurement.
{"series": "Zn in conducting nitrides, on a non-metal's site", "what_changes": "the host", "about": "These values are gathered from the members' own records, and the series may have further members that aren't given here. A pair of members is compared in the methods that have both. The methods disagree on it if two put it in opposite orders, each by more than any stated margin, and it's otherwise too close to tell if one is within that margin. Signs are counted likewise. A percentage is null where the mean size is within the margin. Agreement between methods doesn't show that they're right.", "quantities": [{"quantity": "the solution energy from the guest's element, with the replaced atom going to its own pure element, in eV", "methods_and_checks": ["Calculated in the DFT code at 0 K, at r²SCAN's structures, which began from a learned potential's search. The other methods are single points. These solution energies haven't been checked against measurements."], "members": [{"member": "TiN (N site)", "r²SCAN": 7.42, "PBEsol": 7.06, "RPBE": 6.4, "optB86b-vdW": 7.06}, {"member": "Ti₂AlN (N site)", "r²SCAN": 7.74, "PBEsol": 7.66, "RPBE": 6.83, "optB86b-vdW": 7.55}, {"member": "Ti₂N (N site)", "r²SCAN": 7.41, "PBEsol": 7.6, "RPBE": 6.64, "optB86b-vdW": 7.49}, {"member": "ordered TiAlN₂ (N site)", "r²SCAN": 9.75, "PBEsol": 9.14, "RPBE": 8.48, "optB86b-vdW": 9.21}, {"member": "ordered Ti₂CN (C site)", "r²SCAN": 5.1, "PBEsol": 4.51, "RPBE": 4.67, "optB86b-vdW": 4.6}, {"member": "ordered Ti₂CN (N site)", "r²SCAN": 6.67, "PBEsol": 6.33, "RPBE": 5.67, "optB86b-vdW": 6.34}, {"member": "V₂N (N site)", "r²SCAN": 7.07, "PBEsol": 7.42, "RPBE": 6.41, "optB86b-vdW": 7.19}, {"member": "hexagonal VN (N site)", "note": "Its own record lists a doubt.", "r²SCAN": 9.38, "PBEsol": 9.44, "RPBE": 8.47, "optB86b-vdW": 9.27}, {"member": "ZrN (N site)", "r²SCAN": 6.64, "PBEsol": 6.63, "RPBE": 5.93, "optB86b-vdW": 6.62}, {"member": "Nb₂N (N site)", "r²SCAN": 6.3, "PBEsol": 6.63, "RPBE": 5.76, "optB86b-vdW": 6.49}, {"member": "Nb₄N₃ (N site)", "r²SCAN": 6.39, "PBEsol": 6.53, "RPBE": 5.74, "optB86b-vdW": 6.41}, {"member": "hexagonal NbN (N site)", "r²SCAN": 8.81, "PBEsol": 8.51, "RPBE": 7.84, "optB86b-vdW": 8.5}, {"member": "orthorhombic MoN (N site)", "note": "Its own record lists a doubt.", "r²SCAN": 5.68, "PBEsol": 5.22, "RPBE": 4.68, "optB86b-vdW": 5.26}, {"member": "tetragonal Mo₂N (N site)", "note": "Its own record lists a doubt.", "r²SCAN": 4.93, "PBEsol": 5.2, "RPBE": 4.33, "optB86b-vdW": 5.06}, {"member": "HfN (N site)", "r²SCAN": 6.85, "PBEsol": 6.93, "RPBE": 6.12, "optB86b-vdW": 6.88}, {"member": "Ta₂N (N site)", "r²SCAN": 6.74, "PBEsol": 6.95, "RPBE": 6.12, "optB86b-vdW": 6.83}, {"member": "Ta₄N₅ (N site)", "r²SCAN": 4.22, "PBEsol": 4.02, "RPBE": 3.68, "optB86b-vdW": 4.09}, {"member": "Ta₅N₆ (N site)", "note": "Its own record lists a doubt.", "r²SCAN": 3.86, "PBEsol": 3.98, "RPBE": 3.47, "optB86b-vdW": 3.93}, {"member": "ordered Ta₄N₃ (N site)", "note": "Its own record lists a doubt.", "r²SCAN": 6.39, "PBEsol": 6.66, "RPBE": 5.76, "optB86b-vdW": 6.48}, {"member": "ordered TiTaN₂ (N site)", "r²SCAN": 6.66, "PBEsol": 6.78, "RPBE": 5.97, "optB86b-vdW": 6.69}, {"member": "ε-TaN (N site)", "note": "Its own record lists a doubt.", "r²SCAN": 8.17, "PBEsol": 8.03, "RPBE": 7.31, "optB86b-vdW": 7.99}, {"member": "θ-TaN (N site)", "note": "Its own record lists a doubt.", "r²SCAN": 9.58, "PBEsol": 9.3, "RPBE": 8.53, "optB86b-vdW": 9.26}, {"member": "NbO-type WN (N site)", "r²SCAN": 3.37, "PBEsol": 3.42, "RPBE": 2.99, "optB86b-vdW": 3.49}, {"member": "tetragonal W₂N (N site)", "note": "Its own record lists a doubt.", "r²SCAN": 5.73, "PBEsol": 5.56, "RPBE": 4.86, "optB86b-vdW": 5.55}], "agreement": {"margin": 0.05, "all methods": {"on_each_member's_sign": {"agree": 24, "disagree": 0}, "on_each_pair's_order": {"agree": 254, "disagree": 9, "too_close_to_tell": 13}}, "PBEsol against r²SCAN": {"on_each_member's_sign": {"agree": 24, "disagree": 0}, "on_each_pair's_order": {"agree": 255, "disagree": 9, "too_close_to_tell": 12}, "mean_difference": -0.0563, "mean_absolute_difference_as_percent_of_the_mean_size": 3.6, "mean_absolute_difference_in_changes_between_members_as_percent_of_their_mean_size": 17.0}, "RPBE against r²SCAN": {"on_each_member's_sign": {"agree": 24, "disagree": 0}, "on_each_pair's_order": {"agree": 260, "disagree": 3, "too_close_to_tell": 13}, "mean_difference": -0.758, "mean_absolute_difference_as_percent_of_the_mean_size": 11.3, "mean_absolute_difference_in_changes_between_members_as_percent_of_their_mean_size": 13.6}, "optB86b-vdW against r²SCAN": {"on_each_member's_sign": {"agree": 24, "disagree": 0}, "on_each_pair's_order": {"agree": 259, "disagree": 7, "too_close_to_tell": 10}, "mean_difference": -0.109, "mean_absolute_difference_as_percent_of_the_mean_size": 2.8, "mean_absolute_difference_in_changes_between_members_as_percent_of_their_mean_size": 12.9}}}, {"quantity": "the migration barrier of the guest and a vacancy as a pair, along the easiest direction, in eV", "methods_and_checks": ["Calculated in the DFT code at 0 K, at r²SCAN's structures, which began from a learned potential's search. The other methods are single points. In compounds, activation energies were on average 51% off the measured ones, and 9 of 10 were too high. That misses our mark for the values."], "members": [{"member": "TiN (N site)", "r²SCAN": 2.86, "PBEsol": 2.7, "RPBE": 2.47, "optB86b-vdW": 2.77}, {"member": "ordered TiAlN₂ (N site)", "r²SCAN": 3.66, "PBEsol": 3.18, "RPBE": 3.13, "optB86b-vdW": 3.32}, {"member": "hexagonal VN (N site)", "note": "A host atom's hop limits the path, and atoms can take wrong sites well under its top. Cycles with two host atoms on wrong sites weren't tried, so the barrier is an upper bound. Its own record lists a doubt.", "r²SCAN": 3.0, "PBEsol": 2.79, "RPBE": 2.64, "optB86b-vdW": 2.76}, {"member": "ZrN (N site)", "r²SCAN": 3.13, "PBEsol": 3.06, "RPBE": 2.85, "optB86b-vdW": 3.09}, {"member": "hexagonal NbN (N site)", "r²SCAN": 3.1, "PBEsol": 2.8, "RPBE": 2.69, "optB86b-vdW": 2.82}, {"member": "HfN (N site)", "r²SCAN": 3.46, "PBEsol": 3.51, "RPBE": 3.25, "optB86b-vdW": 3.44}, {"member": "ordered TiTaN₂ (N site)", "r²SCAN": 2.66, "PBEsol": 2.74, "RPBE": 2.48, "optB86b-vdW": 2.74}, {"member": "θ-TaN (N site)", "note": "Its own record lists a doubt.", "r²SCAN": 3.72, "PBEsol": 3.3, "RPBE": 3.27, "optB86b-vdW": 3.34}], "agreement": {"margin": 0.05, "all methods": {"on_each_member's_sign": {"agree": 8, "disagree": 0}, "on_each_pair's_order": {"agree": 19, "disagree": 2, "too_close_to_tell": 7}}, "PBEsol against r²SCAN": {"on_each_member's_sign": {"agree": 8, "disagree": 0}, "on_each_pair's_order": {"agree": 22, "disagree": 2, "too_close_to_tell": 4}, "mean_difference": -0.189, "mean_absolute_difference_as_percent_of_the_mean_size": 6.9, "mean_absolute_difference_in_changes_between_members_as_percent_of_their_mean_size": 54.6}, "RPBE against r²SCAN": {"on_each_member's_sign": {"agree": 8, "disagree": 0}, "on_each_pair's_order": {"agree": 23, "disagree": 1, "too_close_to_tell": 4}, "mean_difference": -0.351, "mean_absolute_difference_as_percent_of_the_mean_size": 11.0, "mean_absolute_difference_in_changes_between_members_as_percent_of_their_mean_size": 31.7}, "optB86b-vdW against r²SCAN": {"on_each_member's_sign": {"agree": 8, "disagree": 0}, "on_each_pair's_order": {"agree": 20, "disagree": 2, "too_close_to_tell": 6}, "mean_difference": -0.164, "mean_absolute_difference_as_percent_of_the_mean_size": 5.7, "mean_absolute_difference_in_changes_between_members_as_percent_of_their_mean_size": 44.3}}}, {"quantity": "the activation energy at a fixed concentration of vacancies, in eV", "methods_and_checks": ["Calculated in the DFT code at 0 K, at r²SCAN's structures, which began from a learned potential's search. The other methods are single points. In compounds, activation energies were on average 51% off the measured ones, and 9 of 10 were too high. That misses our mark for the values."], "members": [{"member": "TiN (N site)", "r²SCAN": 2.83, "PBEsol": 2.74, "RPBE": 2.47, "optB86b-vdW": 2.78}, {"member": "ordered TiAlN₂ (N site)", "r²SCAN": 2.58, "PBEsol": 2.47, "RPBE": 2.23, "optB86b-vdW": 2.48}, {"member": "hexagonal VN (N site)", "note": "A host atom's hop limits the path, and atoms can take wrong sites well under its top. Cycles with two host atoms on wrong sites weren't tried, so the barrier is an upper bound. Its own record lists a doubt.", "r²SCAN": 2.72, "PBEsol": 2.36, "RPBE": 2.26, "optB86b-vdW": 2.35}, {"member": "ZrN (N site)", "r²SCAN": 2.96, "PBEsol": 2.91, "RPBE": 2.7, "optB86b-vdW": 2.93}, {"member": "hexagonal NbN (N site)", "r²SCAN": 2.5, "PBEsol": 2.21, "RPBE": 2.13, "optB86b-vdW": 2.25}, {"member": "HfN (N site)", "r²SCAN": 3.25, "PBEsol": 3.27, "RPBE": 3.04, "optB86b-vdW": 3.2}, {"member": "ordered TiTaN₂ (N site)", "r²SCAN": 2.34, "PBEsol": 1.96, "RPBE": 1.97, "optB86b-vdW": 2.09}, {"member": "θ-TaN (N site)", "note": "Its own record lists a doubt.", "r²SCAN": 2.81, "PBEsol": 2.49, "RPBE": 2.45, "optB86b-vdW": 2.53}], "agreement": {"margin": 0.05, "all methods": {"on_each_member's_sign": {"agree": 8, "disagree": 0}, "on_each_pair's_order": {"agree": 25, "disagree": 1, "too_close_to_tell": 2}}, "PBEsol against r²SCAN": {"on_each_member's_sign": {"agree": 8, "disagree": 0}, "on_each_pair's_order": {"agree": 25, "disagree": 1, "too_close_to_tell": 2}, "mean_difference": -0.197, "mean_absolute_difference_as_percent_of_the_mean_size": 7.4, "mean_absolute_difference_in_changes_between_members_as_percent_of_their_mean_size": 54.9}, "RPBE against r²SCAN": {"on_each_member's_sign": {"agree": 8, "disagree": 0}, "on_each_pair's_order": {"agree": 26, "disagree": 0, "too_close_to_tell": 2}, "mean_difference": -0.343, "mean_absolute_difference_as_percent_of_the_mean_size": 12.5, "mean_absolute_difference_in_changes_between_members_as_percent_of_their_mean_size": 24.8}, "optB86b-vdW against r²SCAN": {"on_each_member's_sign": {"agree": 8, "disagree": 0}, "on_each_pair's_order": {"agree": 25, "disagree": 1, "too_close_to_tell": 2}, "mean_difference": -0.173, "mean_absolute_difference_as_percent_of_the_mean_size": 6.3, "mean_absolute_difference_in_changes_between_members_as_percent_of_their_mean_size": 45.0}}}, {"quantity": "the binding energy of the lowest pair of the guest and a vacancy, positive where they attract, in eV", "methods_and_checks": ["Calculated in the DFT code at 0 K, at r²SCAN's structures, which began from a learned potential's search. The other methods are single points. In compounds, activation energies were on average 51% off the measured ones, and 9 of 10 were too high. That misses our mark for the values."], "members": [{"member": "TiN (N site)", "r²SCAN": 0.03, "PBEsol": -0.04, "RPBE": 0.0, "optB86b-vdW": -0.01}, {"member": "ordered TiAlN₂ (N site)", "r²SCAN": 1.08, "PBEsol": 0.71, "RPBE": 0.89, "optB86b-vdW": 0.83}, {"member": "hexagonal VN (N site)", "note": "A host atom's hop limits the path, and atoms can take wrong sites well under its top. Cycles with two host atoms on wrong sites weren't tried, so the barrier is an upper bound. Its own record lists a doubt.", "r²SCAN": 0.28, "PBEsol": 0.42, "RPBE": 0.38, "optB86b-vdW": 0.41}, {"member": "ZrN (N site)", "r²SCAN": 0.17, "PBEsol": 0.15, "RPBE": 0.15, "optB86b-vdW": 0.16}, {"member": "hexagonal NbN (N site)", "r²SCAN": 0.6, "PBEsol": 0.58, "RPBE": 0.56, "optB86b-vdW": 0.58}, {"member": "HfN (N site)", "r²SCAN": 0.21, "PBEsol": 0.24, "RPBE": 0.21, "optB86b-vdW": 0.24}, {"member": "ordered TiTaN₂ (N site)", "r²SCAN": 0.32, "PBEsol": 0.79, "RPBE": 0.51, "optB86b-vdW": 0.66}, {"member": "θ-TaN (N site)", "note": "Its own record lists a doubt.", "r²SCAN": 0.91, "PBEsol": 0.81, "RPBE": 0.82, "optB86b-vdW": 0.81}], "agreement": {"margin": 0.05, "all methods": {"on_each_member's_sign": {"agree": 7, "disagree": 0, "too_close_to_tell": 1}, "on_each_pair's_order": {"agree": 22, "disagree": 3, "too_close_to_tell": 3}}, "PBEsol against r²SCAN": {"on_each_member's_sign": {"agree": 7, "disagree": 0, "too_close_to_tell": 1}, "on_each_pair's_order": {"agree": 22, "disagree": 3, "too_close_to_tell": 3}, "mean_difference": 0.0075, "mean_absolute_difference_as_percent_of_the_mean_size": 33.9, "mean_absolute_difference_in_changes_between_members_as_percent_of_their_mean_size": 60.2}, "RPBE against r²SCAN": {"on_each_member's_sign": {"agree": 7, "disagree": 0, "too_close_to_tell": 1}, "on_each_pair's_order": {"agree": 25, "disagree": 0, "too_close_to_tell": 3}, "mean_difference": -0.01, "mean_absolute_difference_as_percent_of_the_mean_size": 18.3, "mean_absolute_difference_in_changes_between_members_as_percent_of_their_mean_size": 30.5}, "optB86b-vdW against r²SCAN": {"on_each_member's_sign": {"agree": 7, "disagree": 0, "too_close_to_tell": 1}, "on_each_pair's_order": {"agree": 24, "disagree": 1, "too_close_to_tell": 3}, "mean_difference": 0.01, "mean_absolute_difference_as_percent_of_the_mean_size": 25.6, "mean_absolute_difference_in_changes_between_members_as_percent_of_their_mean_size": 44.9}}}]}